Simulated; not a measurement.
{"formula": "InRhF6", "space_group": "R-3", "property": "spin–orbit splittings at the band edges", "method": {"name": "r²SCAN with spin–orbit coupling", "program": "dft", "known_error": "In our tests on 11 semiconductors with no atom heavier than tellurium, r²SCAN's split-off energies were typically 5% under the measured ones (in Carrier and Wei, arXiv:cond-mat/0403409), while its gaps are usually too narrow, and its spin splittings have had only one test against measurement (Sakano et al., arXiv:1205.3005)."}, "notes": ["The bands, and so the gap, were made self-consistent with spin–orbit coupling, with no atom moved.", "The crystal has an inversion, which with time reversal keeps every level twofold, so no band's spins are split.", "Coordinates of k are in the reciprocal axes of the conventional cell.", "The remaining notes are on the crystal's structure and ground state.", "In our tests on compounds of Rh, Ir, Pd, Pt or Au with oxygen or a halogen, the gap in r²SCAN was typically 30 to 50% narrower than HSE06's, which may itself be too wide."], "values": {"r²SCAN_gap_without_the_coupling_eV": 2.2, "r²SCAN_gap_with_the_coupling_eV": 2.15, "valence_top_at": "Γ", "conduction_bottom_at": "zone-boundary point k = (0, 0.5, 1)", "valence_spin_splitting_meV": 0, "valence_spin_splitting_coefficient_α_eV_Å": 0, "conduction_spin_splitting_meV": 0, "conduction_spin_splitting_coefficient_α_eV_Å": 0}, "structure": {"cell": {"a": 5.056, "c": 14.168}, "sites": [["In", "3a", 0, 0, 0], ["Rh", "3b", 0, 0, 0.5], ["F", "18f", 0.0122, 0.3526, 0.2483]], "relaxed_in": "r²SCAN", "starting_structure": "a calculated one, made by putting other elements into a structure from the Materials Project or the Crystallography Open Database and relaxing it with the learned potential PET-OMat"}, "ground_state": {"method": "r²SCAN", "program": "dft", "energy_above_hull_meV_per_atom": 19, "magnetic_order": "none"}, "notes_on_the_results": {"notes": ["Without the coupling, neither edge is a threefold level that lies clear of the other bands, so no split-off energy is given."]}, "run_times": {"this_property": ["r²SCAN+SOC single point with band energies (8 atoms, 98 k-points, with a search for the band edges over many further k-points): 7 s on 16 vCPUs (AMD EPYC)."]}}